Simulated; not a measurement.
{"formula": "Te", "space_group": "P3_121", "property": "a dopant's or impurity's charge states, levels and formation energy", "of": {"defect": "interstitial Mg"}, "series": ["Guests between the atoms in Te (P3_121)", "Mg between the atoms in different crystals"], "results": {"r²SCAN+rVV10": {"method": {"name": "r²SCAN+rVV10 supercell at one k-point, searched from several starting structures in PBEsol, corrected for its size, and set against HSE06's band edges, with the energies of the states that are stable or nearly so from a larger supercell of 117 atoms at four k-points", "program": "VASP 6.6.1 for the supercells and the alignment of the band edges, and our DFT code for the host's permittivities, gap in HSE06 and competing phases, with our own scripts for the search, the relaxations and the size correction", "known_error": "As it's run here, against 10 measured levels of interstitials (all in Si or Ge), this method was 0.08 eV off on average, or 7% of the gap (18% at worst), where guessing mid-gap is 27% off. Any that it didn't find in the gap (2) count as at its edge. That passed our mark. For impurities of all sorts it missed our pass mark in Ge, since it lacked over a fifth of the levels and it often mistook the change from one guest to another: 29 levels were 24% of the gap off on average, and mostly too high. The tests of the method as it's run here weren't blind: the calculation, and our rules for which values count, were refined after results on those cases had been seen, though nothing was fitted to them. Formation energies were checked only for 8 interstitial 3d metals in Si, and were 0.43 eV (16%) from measured ones on average, and mostly too low.", "formation_energies": "They are VASP's, all lowered by 0.02 eV, which is our DFT code's difference from it on single points at a charge of +2, each with its own elements. That is because VASP's PAW files here are lighter."}, "values": {"host_band_gap_in_HSE06_eV": 0.61, "stable_charges": [2, 0], "further_charges_may_be_stable": true, "transition_levels": [{"charges": "+2/0", "above_valence_band_eV": 0.58, "below_conduction_band_eV": 0.03}], "formation_energy_with_fermi_level_at_valence_band_top_eV": {"+2": 1.1, "0": 2.25}, "formation_energy_with_fermi_level_in_mid_gap_eV": 1.71, "growth_for_these_energies": {"favours_the_defect": "most", "chemical_potentials_from_elements_at_0_K_eV": {"Mg": -2.15}, "in_equilibrium_with": ["solid MgTe₂ from the Materials Project"]}}, "bader_charges": {"method": "Bader's partition of r²SCAN+rVV10's density in our DFT code, on VASP's structures and spins, in units of e. They are usually much smaller than formal charges.", "by_the_cell's_charge": {"+2": {"guest": 1.63, "nearest_neighbours": [{"element": "Te", "count": 8, "mean_charge": -0.18, "in_the_perfect_crystal": 0.0}]}, "0": {"guest": 1.62, "nearest_neighbours": [{"element": "Te", "count": 8, "mean_charge": -0.24, "in_the_perfect_crystal": 0.0}]}}}, "second_code": {"method": "Our DFT code repeated the stable states in r²SCAN+rVV10 as single points on VASP's structures and spins, with its own PAW files and its own energies of the elements. It then searched each for a lower electronic state, with the spin free and the atoms held. The structures, the band edges, any change in a larger supercell and any hydrogen-like estimate are taken from the first calculation, so those aren't checked.", "levels_above_valence_band": {"(+2/0)": {"VASP_eV": 0.58, "dft_eV": 0.61, "difference_as_percent_of_the_gap": 4.7}}, "formation_energy_from_the_elements_in_mid_gap": {"VASP_eV": -0.42, "dft_eV": -0.44, "difference_as_percent": -4.3}, "search_by_charge": {"+2": "It found no state more than 0.05 eV lower.", "0": "It found no state more than 0.05 eV lower."}}}, "HSE06": {"method": {"name": "HSE06 supercell at one k-point, with the atoms relaxed from where r²SCAN+rVV10 left them after a search in PBEsol, and also from where the other hybrid did, and corrected for its size, with r²SCAN+rVV10's changes of energy in a larger supercell of 117 atoms at four k-points", "program": "Our DFT code, after the semilocal runs in VASP 6.6.1, with our own scripts for the search, the relaxations and the size correction", "known_error": "As it's run here, against 9 measured levels of interstitials (all in Si or Ge), this method was 0.13 eV off on average, or 12% of the gap (28% at worst), where guessing mid-gap is 26% off. Any that it didn't find in the gap (2) count as at its edge. That missed our pass mark, since it lacked over a fifth of the levels. It gave no value for 1 more. For impurities of all sorts it missed our pass mark in Ge, since it lacked over a fifth of the levels and it often mistook the change from one guest to another: 30 levels were 24% of the gap off on average, and mostly too high. The tests of the method as it's run here weren't blind: the calculation, and our rules for which values count, were refined after results on those cases had been seen, though nothing was fitted to them."}, "values": {"host_band_gap_eV": 0.61, "stable_charges": [2, 0], "further_charges_may_be_stable": true, "transition_levels": [{"charges": "+2/0", "above_valence_band_eV": 0.57, "below_conduction_band_eV": 0.04}]}}, "DD-RSH-CAM": {"method": {"name": "DD-RSH-CAM supercell at one k-point, with the atoms relaxed from where r²SCAN+rVV10 left them after a search in PBEsol, and also from where the other hybrid did, and corrected for its size, with r²SCAN+rVV10's changes of energy in a larger supercell of 117 atoms at four k-points", "program": "Our DFT code, after the semilocal runs in VASP 6.6.1, with our own scripts for the search, the relaxations and the size correction", "known_error": "As it's run here, against 9 measured levels of interstitials (all in Si or Ge), this method was 0.23 eV off on average, or 20% of the gap (54% at worst), and mostly too high, where guessing mid-gap is 26% off. Any that it didn't find in the gap (2) count as at its edge. That missed our pass mark, since it lacked over a fifth of the levels. It gave no value for 1 more. For impurities of all sorts it missed our pass mark in Ge, since it lacked over a fifth of the levels and it often mistook the change from one guest to another: 30 levels were 23% of the gap off on average, and mostly too high. The tests of the method as it's run here weren't blind: the calculation, and our rules for which values count, were refined after results on those cases had been seen, though nothing was fitted to them."}, "values": {"host_band_gap_eV": 0.41, "stable_charges": [2, 1, 0], "further_charges_may_be_stable": true, "transition_levels": [{"charges": "+2/+1", "rests_on": "a hydrogen-like model with r²SCAN's band mass", "above_valence_band_eV": 0.41, "below_conduction_band_eV": 0.0, "kind": "shallow donor"}, {"charges": "+1/0", "rests_on": "a hydrogen-like model with r²SCAN's band mass", "above_valence_band_eV": 0.41, "below_conduction_band_eV": 0.0, "kind": "shallow donor"}]}}}, "agreement": "The functionals r²SCAN+rVV10, HSE06 and DD-RSH-CAM agree that this defect can turn positive (a donor level), but not on its charges: in r²SCAN+rVV10 and HSE06 it is stable at a charge of +2 and 0; in DD-RSH-CAM at +2, +1 and 0. A level counts here however deep it is, and needn't dope the crystal. Further charges may be stable in each. The one level that can be compared is (+2/0): r²SCAN+rVV10 and HSE06 put it 95% and 93% of the way up their gaps, and differ by 2% of the gap. These results aren't independent: the hybrids start from r²SCAN+rVV10's structures and spins, or from each other's, and try no other charge, and r²SCAN+rVV10 takes HSE06's band edges.", "formation_energy_from_the_elements_in_mid_gap": {"about": "The guest comes from its element at 0 K, and any atom that it replaces returns to its own, so no compound limits their chemical potentials. The Fermi level is in the middle of HSE06's gap, and each method has its own lowest charge there. The elements have r²SCAN's structures and magnetic orders in each method, but for weak moments and moves worth under 0.05 eV, and any change that r²SCAN found in a larger supercell is added in each. Unless it's noted otherwise, the r²SCAN and rev-vdW-DF2 values are VASP's, shifted by our DFT code's difference from it on single points in r²SCAN. The HSE06 value comes from the same code and supercells as its levels, with no dispersion forces. The rev-vdW-DF2 value comes from single points in VASP on r²SCAN's structures and spins, at each charge within 0.5 eV of the lowest in r²SCAN. HSE06's and rev-vdW-DF2's formation energies haven't been checked against measurements.", "r²SCAN+rVV10": {"program": "VASP, shifted towards our DFT code", "charge": 2, "energy_eV": -0.44}, "HSE06": {"program": "our DFT code", "charge": 2, "energy_eV": -0.24, "by_charge_with_fermi_level_at_valence_band_top_eV": {"+2": -0.85, "0": 0.29}}, "rev-vdW-DF2": {"program": "VASP, shifted towards our DFT code", "charge": 2, "energy_eV": -0.43}, "agreement": {"on_the_sign": "they agree", "spread_eV": 0.2, "spread_as_percent_of_the_mean_size": 54}}, "explaining_quantities": {"about": "These are for the first supercell, and the charges that came out stable, except those whose energy is only an estimate. Each functional relaxes from the last one's structure, and stops once it's predicted to gain under 8 meV more (16 in r²SCAN, after its first step), so distances may be a few hundredths of an Å off its own minimum, or still the last one's. One k-point can split bonds that should be equal, by as much as 6% for a soft centre in a narrow gap, and so a splitting of that size doesn't show a real distortion. A guest's move off its site may be false too. Orbitals are Kohn–Sham ones at the supercell's one k-point, which misses the band edges, and count from that functional's own valence-band top with no correction for the cell's charge, so they aren't transition levels. The nearest atoms needn't all be bonded.", "host_band_edges_on_r²SCAN+rVV10's_structure_with_the_mean_potentials_aligned": {"r²SCAN+rVV10": {"valence_band_top_eV": 0.0, "conduction_band_bottom_eV": 0.29}, "HSE06": {"valence_band_top_eV": -0.22, "conduction_band_bottom_eV": 0.39}}, "host_static_permittivity_in_r²SCAN_principal_values": [36.9, 36.9, 52.2], "r²SCAN+rVV10": {"moments_and_shares": "within VASP's atomic spheres", "by_charge": {"+2": {"nearest_atoms_Å": {"Te": [2.84, 2.88, 2.88, 2.92, 2.95, 2.99, 3.31, 3.38]}, "largest_move_of_a_host_atom_Å": 0.27, "the_cell's_moment_μB": 0, "highest_filled_orbital": {"eV": -0.35, "percent_on_the_guest": 0}, "lowest_empty_orbital": {"eV": 0.54, "percent_on_the_guest": 0}}, "0": {"nearest_atoms_Å": {"Te": [2.78, 2.82, 2.96, 2.97, 3.04, 3.11, 3.28, 3.34]}, "largest_move_of_a_host_atom_Å": 0.53, "the_cell's_moment_μB": 0, "highest_filled_orbital": {"eV": 0.1, "percent_on_the_guest": 1}, "lowest_empty_orbital": {"eV": 0.52, "percent_on_the_guest": 0}}}}, "HSE06": {"moments_and_shares": "Hirshfeld's and Voronoi's, in our DFT code", "by_charge": {"+2": {"nearest_atoms_Å": {"Te": [2.83, 2.87, 2.88, 2.93, 2.94, 3.0, 3.32, 3.4]}, "largest_move_of_a_host_atom_Å": 0.28, "the_cell's_moment_μB": 0, "highest_filled_orbital": {"eV": -0.37, "percent_on_the_guest": 0}, "lowest_empty_orbital": {"eV": 0.97, "percent_on_the_guest": 2}}, "0": {"nearest_atoms_Å": {"Te": [2.74, 2.78, 2.8, 3.02, 3.18, 3.42]}, "largest_move_of_a_host_atom_Å": 0.97, "the_cell's_moment_μB": 0, "highest_filled_orbital": {"eV": 0.01, "percent_on_the_guest": 2}, "lowest_empty_orbital": {"eV": 1.06, "percent_on_the_guest": 1}}}}, "DD-RSH-CAM": {"moments_and_shares": "Hirshfeld's and Voronoi's, in our DFT code", "by_charge": {"+2": {"nearest_atoms_Å": {"Te": [2.84, 2.88, 2.88, 2.93, 2.96, 3.0, 3.32, 3.39]}, "largest_move_of_a_host_atom_Å": 0.28, "the_cell's_moment_μB": 0, "highest_filled_orbital": {"eV": -0.36, "percent_on_the_guest": 0}, "lowest_empty_orbital": {"eV": 0.72, "percent_on_the_guest": 1}}}}}, "structure": {"host": {"relaxed_in": "r²SCAN+rVV10", "relaxed_by": "our DFT code", "cell": {"a": 4.472, "c": 5.946}, "sites": [["Te", "3a", 0.2642, 0, "1/3"]], "starting_structure": "a measured one from the Crystallography Open Database"}, "defect_in_r²SCAN+rVV10": {"supercell_vectors_Å": [[-13.417, 0.0, 0.0], [-6.708, -11.619, 0.0], [-6.708, 3.873, 11.891]], "the_16_nearest_atoms_from_the_guest_by_charge_Å": {"+2": [["Te", -2.33, 1.4, -0.82], ["Te", 1.95, -1.7, 1.27], ["Te", -0.48, 2.53, 1.28], ["Te", 2.46, 1.34, -0.83], ["Te", 0.01, -2.84, -0.82], ["Te", 0.08, -0.72, -2.9], ["Te", 0.15, -0.69, 3.24], ["Te", -2.71, -1.6, 1.22], ["Te", 4.11, 2.37, 1.27], ["Te", -2.18, 3.45, -2.86], ["Te", 2.31, 3.44, -2.84], ["Te", 2.27, 3.38, 3.17], ["Te", -2.28, 3.39, 3.27], ["Te", 0.06, 5.18, -0.81], ["Te", -4.42, -0.52, -2.79], ["Te", -4.47, -2.65, -0.8]], "0": [["Te", -2.38, 0.92, -1.1], ["Te", 0.02, 2.44, 1.42], ["Te", 2.58, 1.15, -0.88], ["Te", 2.08, -1.77, 1.18], ["Te", 0.15, -2.88, -0.94], ["Te", 0.2, -0.8, -3.0], ["Te", 0.27, -0.83, 3.16], ["Te", -2.63, -1.78, 1.04], ["Te", -2.0, 3.09, -2.89], ["Te", -2.1, 3.14, 3.09], ["Te", 0.17, 4.81, -0.86], ["Te", 2.52, 3.18, -2.9], ["Te", -4.59, 2.1, 1.14], ["Te", 4.52, 2.23, 1.26], ["Te", -0.17, 2.08, -4.8], ["Te", 2.73, 3.26, 3.14]]}}}, "notes": {"on all the methods": ["Charges from +2 to 0 were calculated, in a supercell of 54 atoms whose images lie 13.4 Å apart. There, at one mean-value k-point, away from Γ, VASP relaxed 32 defect structures with PBEsol, and then, with r²SCAN+rVV10, the best at each charge that the defect held. A relaxation stops, often at its first step in the second functional, once it is predicted to gain under 4 meV more in the first or 8 meV in the second (16 after its first step), and that gain is counted. One that runs out of steps may have up to 50 meV left. The size correction (after Kumagai and Oba) uses a static permittivity of 37 to 52 by axis. Across a direct gap of only 0.37 eV that permittivity may be too large, and so the correction too small. It may also be unconverged. Of the structures in PBEsol, 28 began from random places, at charges of +2, +1 and 0, and four of these came to no usable end. Where PBEsol left other forms near the best there, the lowest few were relaxed in r²SCAN+rVV10 too. That stage found no clearly lower state that is counted. Since the first supercell's size can decide between close structures, four more of them, at charges of +1 and 0, were relaxed in r²SCAN+rVV10 in a larger one too. No clearly lower state came of that.", "No run was made at a negative charge, since the search stops where PBEsol shows no level of the defect's own for more electrons, so such a state isn't ruled out.", "Only its likeliest places and some random ones were calculated, so a lower one may have been missed.", "A guest that takes a host atom's site, and leaves that atom between the others, can count as this defect too, but the search often misses such forms. The values aren't compared with those of the two as separate defects, which may cost less.", "Only the nearest neighbours are listed, so longer bonds may be left out.", "Every value leaves out spin–orbit coupling, which in r²SCAN+rVV10 narrows the host's gap by 0.18 eV (56%).", "The host was relaxed with its symmetry kept. On a coarser k-mesh that both codes took, VASP's gap with the supercell's PAW files differs from our DFT code's in HSE06 by −0.056 eV (−9.1%), and in DD-RSH-CAM by −0.037 eV (−9.0%). The conduction-band bottom is set by our DFT code's gap, so depths below it from VASP's cells would change by as much against VASP's own.", "DD-RSH-CAM's share of exact exchange comes from the electronic permittivity in r²SCAN, and wasn't made self-consistent. Fitted to the screening in the random-phase approximation on r²SCAN's bands, its inverse range is 1.17 Å⁻¹.", "Spin–orbit coupling closes the host's gap in r²SCAN, or nearly does, and may invert its bands, so that gap's change may understate how far the edges move.", "The search can still miss a lower structure. In 91 settled defects of a random sample, twelve further random starting structures at each charge that they held lowered the least energy at some Fermi level by over 0.1 eV in 11, in r²SCAN's first supercell. The median of those falls was 0.4 eV (17% of the gap), and the largest 1.9 eV. Counting unstable charges too, 27 of 424 states fell by over 0.1 eV. This record's values include no such further random structures.", "To scale any error here, 0.1 eV is 16% of this crystal's gap in HSE06. The tests and other runs of ours that the methods' notes cite mostly used earlier builds of the programs."], "on r²SCAN+rVV10": ["Aligned by the mean electrostatic potential, HSE06's valence-band top lies 0.22 eV below r²SCAN+rVV10's, and its conduction-band bottom 0.10 eV above r²SCAN+rVV10's, whose gap is 0.29 eV with the supercell's settings. Unless it is said below, a deep level stays put while those edges move, so its depth changes by that edge's shift.", "With r²SCAN+rVV10, VASP also relaxed the states that are stable or nearly so in a larger supercell, of 117 atoms whose images lie 17.2 Å apart, and corrected them likewise. That changed their energies by 0.00 eV at +2, +0.09 eV at +1 and +0.20 eV at 0. In that cell they and the perfect crystal were last relaxed with four k-points in place of one, which by itself changed their energies by up to 0.03 eV. The results include those changes, while the structures are the first cell's. Any other charge takes the change of the nearest one that was repeated. Counting from the valence-band top, the first cell alone gave (+2/0) at 0.48 eV.", "The level (+2/0) takes more than one electron at once, but there the charge +1 lies 0.03 eV higher by a hydrogen-like estimate, so near that a negative U isn't shown.", "At a charge of +2, it has 8 Te at 2.84 to 3.38 Å. At a charge of 0, it has 8 Te at 2.78 to 3.34 Å.", "From its element at 0 K, whatever else that would form, it costs 2.14 eV less.", "The chemical potentials rest on energies at 0 K in r²SCAN+rVV10, by our DFT code, of the elements, the host and any competing phases, each relaxed within its symmetry and searched for lower magnetic states in small cells. Those phases were picked from lists of known and predicted crystals by earlier calculations and learned potentials' estimates, so one may have been missed. Unmeasured cells that seem to be only the host with a little of the guest weren't counted."], "on HSE06": ["Our DFT code then relaxed the perfect cell and four of the defect's structures in HSE06, on the same lattice but without dispersion forces. The perfect cell's atoms moved by up to 0.03 Å, which gained 0.22 eV, and the defect's structures were given the same moves beforehand. The valence-band top and the gap of 0.61 eV are HSE06's by our DFT code for the crystal's own cell, whose atoms were relaxed likewise, but on a k-mesh and with its symmetry kept. That hardly changed the gap.", "At each structure's end our DFT code searched for a lower electronic state, with the net spin free. The atoms were held in that search, so it can miss a state that is lower only once they have moved. For the states that count it found none more than 0.03 eV lower.", "At a charge of 0 the defect was also relaxed from the structure and spin that it has in DD-RSH-CAM, which gave no clearly lower state that it holds tightly.", "With r²SCAN+rVV10, VASP also relaxed the states that are stable or nearly so in a larger supercell, of 117 atoms whose images lie 17.2 Å apart, and corrected them likewise. That changed their energies by 0.00 eV at +2, +0.09 eV at +1 and +0.20 eV at 0. In that cell they and the perfect crystal were last relaxed with four k-points in place of one, which by itself changed their energies by up to 0.03 eV. HSE06 wasn't run in that cell, and its energies at those charges are given the same changes. Any other charge takes the change of the nearest one that was repeated.", "As the Fermi level rises through the gap, the defect's charge goes from +2 to 0. (+2/0) lies 0.57 eV above the valence-band top and 0.04 eV below the conduction-band bottom. It takes more than one electron at once, but there the charge +1 lies 0.04 eV higher by a hydrogen-like estimate, so near that a negative U isn't shown. No negative state was found to be stable in the gap.", "Counting from the valence-band top, the study from r²SCAN+rVV10's energies, in the same gap, has (+2/0) at 0.58 eV.", "At a charge of +2, it has 8 Te at 2.83 to 3.40 Å. At a charge of 0, it has 5 Te at 2.74 to 3.18 Å, and one Te atom has moved 1.0 Å away from it.", "The defect's own relaxation in HSE06 gained 0.02 eV at +2, 0.05 eV at +1 and 0.22 eV at 0."], "on DD-RSH-CAM": ["Our DFT code then relaxed the perfect cell and four of the defect's structures in DD-RSH-CAM, on the same lattice but without dispersion forces. The perfect cell's atoms moved by up to 0.01 Å, which gained 0.02 eV, and the defect's structures were given the same moves beforehand. The valence-band top and the gap of 0.41 eV are DD-RSH-CAM's by our DFT code for the crystal's own cell, whose atoms were relaxed likewise, but on a k-mesh and with its symmetry kept. That hardly changed the gap. DD-RSH-CAM's share of exact exchange falls from 100% at short range to 3% at long range, which is the inverse of the crystal's electronic permittivity, and is half way between at 0.4 Å.", "At each structure's end our DFT code searched for a lower electronic state, with the net spin free. The atoms were held in that search, so it can miss a state that is lower only once they have moved. For the states that count it found none more than 0.03 eV lower.", "At a charge of 0 the defect was also relaxed from the structure and spin that it has in HSE06, which gave no clearly lower state that it holds tightly.", "With r²SCAN+rVV10, VASP also relaxed the states that are stable or nearly so in a larger supercell, of 117 atoms whose images lie 17.2 Å apart, and corrected them likewise. That changed their energies by 0.00 eV at +2, +0.09 eV at +1 and +0.20 eV at 0. In that cell they and the perfect crystal were last relaxed with four k-points in place of one, which by itself changed their energies by up to 0.03 eV. DD-RSH-CAM wasn't run in that cell, and its energies at those charges are given the same changes. Any other charge takes the change of the nearest one that was repeated.", "As the Fermi level rises through the gap, the defect's charge goes from +2 to +1, then 0. (+2/+1) is shallow: no deeper state of its electron was found, and a hydrogen-like model with a calculated band mass of 0.11 free-electron masses binds it by under 0.01 eV. (+1/0) is shallow: no deeper state of its electron was found, and a hydrogen-like model with a calculated band mass of 0.11 free-electron masses binds it by under 0.01 eV. No negative state was found to be stable in the gap.", "Counting from the valence-band top, the study from r²SCAN+rVV10's energies, in HSE06's gap of 0.6 eV, has (+2/0) at 0.58 eV. That puts (+2/0) 0.03 eV below HSE06's conduction-band bottom.", "At a charge of +2, it has 8 Te at 2.84 to 3.39 Å.", "At a charge of 0 it can rearrange, but the best such structure that was found misses being stable by 0.08 eV where it comes nearest: it has 7 Te at 2.75 to 3.30 Å.", "The defect's own relaxation in DD-RSH-CAM gained 0.01 eV at +2, 0.01 eV at +1 and 0.05 eV at 0.", "A shallow level's depth isn't the hybrid's own, since the model takes the mass and permittivity that the study in r²SCAN used."]}, "run_times": ["HSE06 single point, with a search for lower states, in our DFT code (54 atoms): 277 s on 8 vCPUs (AMD EPYC).", "HSE06 relaxation, with a search for lower states, in our DFT code, 6 runs (54 to 55 atoms): 232 to 933 s each on 8 vCPUs (AMD EPYC, Intel Xeon).", "HSE06 band edges of the host in our DFT code (3 atoms): 9 s on 16 vCPUs (AMD EPYC).", "HSE06 relaxation of the host's own cell in our DFT code (3 atoms): 12 s on 8 vCPUs (AMD EPYC).", "HSE06 band edges of the host in our DFT code (3 atoms): 63 s on 8 vCPUs (Intel Xeon).", "DD-RSH-CAM single point, with a search for lower states, in our DFT code (54 atoms): 367 s on 8 vCPUs (Intel Xeon).", "DD-RSH-CAM relaxation, with a search for lower states, in our DFT code, 5 runs (54 to 55 atoms): 267 to 982 s each on 8 vCPUs (AMD EPYC, Intel Xeon).", "DD-RSH-CAM band edges of the host in our DFT code (3 atoms): 8 s on 16 vCPUs (AMD EPYC).", "DD-RSH-CAM relaxation of the host's own cell in our DFT code (3 atoms): 31 s on 8 vCPUs (Intel Xeon).", "DD-RSH-CAM band edges of the host in our DFT code (3 atoms): 37 s on 8 vCPUs (AMD EPYC).", "HSE06 single point of a reference in our DFT code (2 atoms): 17 s on 8 vCPUs (AMD EPYC).", "r²SCAN+rVV10 single point, with a search for lower states, in our DFT code, 3 runs (54 to 55 atoms): 62 to 130 s each on 8 vCPUs (AMD EPYC, Intel Xeon).", "r²SCAN+rVV10 single point of a reference in our DFT code (2 atoms): 11 s on 8 vCPUs (Intel Xeon)."]}